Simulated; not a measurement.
{"material": "Al(111) on B-ended TaB₂(0001) (aluminium diboride structure)", "family": "metal films on borides", "design": {"metal": "Al(111)", "substrate": "TaB2(0001):B"}, "interface": "Al(111) on B-ended TaB₂(0001) (aluminium diboride structure)", "metal_structure": "fcc", "model": "A clean film on a clean face, at 0 K. It is strained to a common cell with at least six of its atoms to a layer, and never to a smaller one or a multiple of that, even where the two lattices match, so it usually meets the face at many different sites. The work of adhesion is the work to part them, or twice the metal's surface energy if that is less. The contact angle follows from it by the Young–Dupré equation.", "method": "r²SCAN+rVV10 with PAW at 450 eV, in the DFT code. The learned potential PET-MAD searched for the face's reconstruction and the film's placing, and DFT relaxed the lowest that it found, with the ceramic's lower half held and the film's outer layers rigid. There is no dipole correction. Each material's crystal and surface energy, and an insulator's band edges, were calculated once beforehand, and aren't among this design's timed runs.", "check_against_measurements": {"summary": "The work of adhesion was compared with published wetting, mostly read at second hand (Samsonov 1973, Passerone 2006 and 2007, and others). Nearly all is of liquid drops, whose works were divided by 0.78, the median ratio of the liquids' measured tensions to the calculated surface energies. On 18 pairs, changes were 1.21 J/m² off, against 1.36 for predicting none. All 18 were calculated to wet fully, though 13 were measured at over 90°, perhaps on oxidised faces. Each value is then twice the metal's surface energy, whatever the substrate. With one disputed pair, Cu on TiB₂, the method is no better than predicting no change. The height is unchecked. Those pairs are all on TiB₂, ZrB₂ and HfB₂, so the other borides are unchecked, as are films of Sb, Bi and compounds.", "properties": {"work of adhesion": {"bar": "missed, with an error in a change of 1.21 J/m² where at most 0.45 was allowed, and 55% of signs right where 80% were needed", "least_change_taken_as_resolved": "1.3 J/m²"}}}, "known_limit": "The work to part is the strained film's, while the metal's surface energy is the unstrained one. The contact angle, the cap on the work of adhesion and any interface energy therefore mix the two, and may be biased where the strain changes the film's area by over 5%, as it does in this cell. The size of that bias wasn't calculated.", "work_of_adhesion_J_per_m2": 2.06, "work_to_part_J_per_m2": 2.39, "work_to_part_before_sides_relax_J_per_m2": 2.52, "work_to_part_by_PET_MAD_J_per_m2": 1.74, "contact_angle_degrees": 0, "metal_surface_energy_J_per_m2": 1.03, "ceramic_surface_energy_mean_of_both_faces_J_per_m2": 2.98, "first_layer_above_highest_ceramic_atom_angstrom": 2.05, "first_layer_to_nearest_ceramic_atom": {"Al–B": {"least_angstrom": 2.2, "mean_angstrom": 2.33}, "Al–Ta": {"least_angstrom": 3.4, "mean_angstrom": 3.98}}, "area_angstrom2": 57.7, "film_principal_strains": [-0.0351, -0.0351], "angle_as_laid_between_film_shortest_in_plane_bond_and_face_shortest_repeat_degrees": 19.1, "k_mesh": [4, 4, 1], "structure_relaxed_by_PET_MAD": {"cell_angstrom": [[-1.543, 8.018, 0.0], [-6.173, -5.346, 0.0], [0.0, 0.0, 28.334]], "elements": ["B", "B", "B", "B", "B", "B", "B", "B", "B", "B", "B", "B", "B", "B", "Ta", "Ta", "Ta", "Ta", "Ta", "Ta", "Ta", "B", "B", "B", "B", "B", "B", "B", "B", "B", "B", "B", "B", "B", "B", "Ta", "Ta", "Ta", "Ta", "Ta", "Ta", "Ta", "B", "B", "B", "B", "B", "B", "B", "B", "B", "B", "B", "B", "B", "B", "Ta", "Ta", "Ta", "Ta", "Ta", "Ta", "Ta", "Al", "Al", "Al", "Al", "Al", "Al", "Al", "Al", "Al", "Al", "Al", "Al", "Al", "Al", "Al", "Al", "Al", "Al", "Al", "Al", "Al", "Al", "Al", "Al", "Al", "Al", "Al", "Al", "Al", "Al", "Al", "Al", "Al", "Al", "Al", "Al"], "positions_angstrom": [[-6.187, -1.789, 13.734], [-4.641, 0.9, 13.698], [-3.084, 3.577, 13.744], [-6.174, 3.563, 13.618], [-3.089, -1.802, 13.697], [-1.526, 0.893, 13.7], [-1.528, 6.226, 13.723], [-4.648, -0.898, 13.714], [-3.083, 1.796, 13.714], [-1.543, 4.454, 13.622], [-4.641, 4.449, 13.708], [-1.526, -0.908, 13.712], [-6.165, -3.57, 13.714], [-6.17, 1.792, 13.724], [-6.169, -0.01, 11.984], [-4.634, 2.665, 11.983], [-3.082, 5.354, 11.983], [-4.62, -2.674, 11.981], [-3.089, 0.001, 11.971], [-1.553, 2.672, 11.986], [-0.006, 0.007, 11.982], [-6.175, -1.782, 10.335], [-4.628, 0.892, 10.328], [-3.087, 3.565, 10.335], [-6.173, 3.564, 10.328], [-3.089, -1.78, 10.328], [-1.544, 0.89, 10.328], [-1.543, 6.236, 10.334], [-4.63, -0.889, 10.328], [-3.085, 1.782, 10.328], [-1.544, 4.454, 10.328], [-4.63, 4.455, 10.333], [-1.545, -0.892, 10.328], [-6.174, -3.563, 10.333], [-6.172, 1.782, 10.335], [-6.172, -0.0, 8.665], [-4.629, 2.673, 8.665], [-3.086, 5.346, 8.665], [-4.629, -2.673, 8.665], [-3.086, -0.0, 8.665], [-1.543, 2.673, 8.665], [0.0, 0.0, 8.665], [-6.174, -1.782, 7.003], [-4.63, 0.89, 7.003], [-3.087, 3.563, 7.003], [-6.174, 3.563, 7.003], [-3.087, -1.782, 7.003], [-1.544, 0.89, 7.003], [-1.544, 6.236, 7.003], [-4.629, -0.89, 7.002], [-3.086, 1.782, 7.002], [-1.542, 4.455, 7.002], [-4.629, 4.455, 7.002], [-1.542, -0.89, 7.002], [-6.172, -3.563, 7.002], [-6.172, 1.782, 7.002], [-6.173, -0.0, 5.5], [-4.63, 2.673, 5.5], [-3.086, 5.345, 5.5], [-4.63, -2.673, 5.5], [-3.086, -0.0, 5.5], [-1.543, 2.673, 5.5], [-0.0, -0.0, 5.5], [-10.339, -0.072, 15.819], [-6.157, 3.505, 15.819], [-11.252, 5.296, 15.846], [-8.239, 1.682, 15.836], [-7.17, 8.918, 15.827], [-10.788, 2.636, 15.316], [-9.243, 7.069, 15.816], [-6.699, 6.22, 15.826], [-8.68, 4.349, 15.838], [-11.297, 1.149, 18.112], [-7.19, 4.691, 18.174], [-10.783, -1.534, 18.173], [-9.261, 2.904, 18.12], [-6.666, 2.015, 18.174], [-11.801, 3.794, 18.115], [-8.728, 0.241, 18.157], [-7.694, 7.365, 18.154], [-9.757, 5.582, 18.163], [-6.152, 7.667, 20.531], [-8.209, 5.885, 20.531], [-5.637, 4.994, 20.531], [-10.267, 4.103, 20.531], [-7.695, 3.212, 20.531], [-5.123, 2.321, 20.531], [-9.752, 1.43, 20.531], [-7.18, 0.539, 20.531], [-9.238, -1.243, 20.531], [-10.267, -0.055, 22.834], [-6.152, 3.509, 22.834], [-11.295, 5.291, 22.834], [-8.209, 1.727, 22.834], [-7.18, 8.854, 22.834], [-10.781, 2.618, 22.834], [-9.238, 7.073, 22.834], [-6.666, 6.182, 22.834], [-8.724, 4.4, 22.834]]}, "structure_relaxed_by_DFT": {"cell_angstrom": [[-1.543, 8.018, 0.0], [-6.173, -5.346, 0.0], [0.0, 0.0, 28.334]], "elements": ["B", "B", "B", "B", "B", "B", "B", "B", "B", "B", "B", "B", "B", "B", "Ta", "Ta", "Ta", "Ta", "Ta", "Ta", "Ta", "B", "B", "B", "B", "B", "B", "B", "B", "B", "B", "B", "B", "B", "B", "Ta", "Ta", "Ta", "Ta", "Ta", "Ta", "Ta", "B", "B", "B", "B", "B", "B", "B", "B", "B", "B", "B", "B", "B", "B", "Ta", "Ta", "Ta", "Ta", "Ta", "Ta", "Ta", "Al", "Al", "Al", "Al", "Al", "Al", "Al", "Al", "Al", "Al", "Al", "Al", "Al", "Al", "Al", "Al", "Al", "Al", "Al", "Al", "Al", "Al", "Al", "Al", "Al", "Al", "Al", "Al", "Al", "Al", "Al", "Al", "Al", "Al", "Al", "Al"], "positions_angstrom": [[-6.177, -1.791, 13.692], [-4.634, 0.891, 13.637], [-3.087, 3.561, 13.688], [-6.172, 3.556, 13.567], [-3.09, -1.797, 13.634], [-1.534, 0.884, 13.636], [-1.54, 6.229, 13.676], [-4.636, -0.902, 13.657], [-3.084, 1.788, 13.655], [-1.542, 4.449, 13.572], [-4.636, 4.452, 13.662], [-1.532, -0.902, 13.656], [-6.17, -3.58, 13.664], [-6.163, 1.784, 13.669], [-6.172, -0.013, 11.95], [-4.639, 2.666, 11.944], [-3.078, 5.348, 11.948], [-4.621, -2.684, 11.945], [-3.087, -0.003, 11.919], [-1.551, 2.671, 11.952], [0.002, 0.006, 11.942], [-6.174, -1.784, 10.321], [-4.627, 0.89, 10.313], [-3.084, 3.56, 10.321], [-6.172, 3.56, 10.31], [-3.09, -1.785, 10.313], [-1.542, 0.884, 10.313], [-1.543, 6.231, 10.32], [-4.631, -0.889, 10.315], [-3.083, 1.781, 10.314], [-1.543, 4.453, 10.312], [-4.63, 4.455, 10.319], [-1.544, -0.895, 10.314], [-6.174, -3.564, 10.319], [-6.171, 1.78, 10.319], [-6.172, 0.0, 8.665], [-4.629, 2.673, 8.665], [-3.086, 5.346, 8.665], [-4.629, -2.673, 8.665], [-3.086, 0.0, 8.665], [-1.543, 2.673, 8.665], [0.0, 0.0, 8.665], [-6.174, -1.782, 7.003], [-4.63, 0.89, 7.003], [-3.087, 3.563, 7.003], [-6.174, 3.563, 7.003], [-3.087, -1.782, 7.003], [-1.544, 0.89, 7.003], [-1.544, 6.236, 7.003], [-4.629, -0.89, 7.002], [-3.086, 1.782, 7.002], [-1.542, 4.455, 7.002], [-4.629, 4.455, 7.002], [-1.542, -0.89, 7.002], [-6.172, -3.563, 7.002], [-6.172, 1.782, 7.002], [-6.173, -0.0, 5.5], [-4.63, 2.673, 5.5], [-3.086, 5.345, 5.5], [-4.63, -2.673, 5.5], [-3.086, -0.0, 5.5], [-1.543, 2.673, 5.5], [-0.0, -0.0, 5.5], [-10.322, -0.045, 15.795], [-6.155, 3.53, 15.765], [-11.245, 5.307, 15.815], [-8.238, 1.704, 15.806], [-7.159, 8.927, 15.799], [-10.784, 2.638, 15.314], [-9.238, 7.093, 15.775], [-6.69, 6.249, 15.813], [-8.694, 4.381, 15.801], [-11.292, 1.168, 18.1], [-7.191, 4.711, 18.15], [-10.78, -1.515, 18.152], [-9.26, 2.921, 18.1], [-6.661, 2.036, 18.15], [-11.794, 3.805, 18.107], [-8.721, 0.252, 18.172], [-7.7, 7.381, 18.172], [-9.756, 5.604, 18.177], [-6.16, 7.669, 20.513], [-8.218, 5.887, 20.513], [-5.646, 4.996, 20.513], [-10.275, 4.106, 20.513], [-7.703, 3.214, 20.513], [-5.131, 2.324, 20.513], [-9.761, 1.433, 20.513], [-7.189, 0.542, 20.513], [-9.246, -1.24, 20.513], [-10.275, -0.052, 22.817], [-6.16, 3.512, 22.817], [-11.304, 5.293, 22.817], [-8.217, 1.73, 22.817], [-7.189, 8.857, 22.817], [-10.789, 2.621, 22.817], [-9.246, 7.075, 22.817], [-6.674, 6.184, 22.817], [-8.732, 4.402, 22.817]]}, "work_of_adhesion_is_capped": "The calculated work to part is larger than the metal's own work of cohesion, so the work of adhesion is the latter. The work to part is the interface's, and a margin of under about 0.1 J/m² doesn't settle which would break first.", "run_times": ["search of a film's placings with PET-MAD (99 atoms): 42 s on 16 vCPUs (AMD EPYC).", "r²SCAN+rVV10 relaxation of a slab, 5 runs (36 to 99 atoms): 24 to 126 s each on 16 vCPUs (AMD EPYC, Intel Xeon)."]}